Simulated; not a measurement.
{"formula": "LaPt4Al", "space_group": "Cmmm", "property": "electric field gradients and quadrupole couplings", "method": {"name": "r²SCAN", "program": "dft", "known_error": "These runs use's own PAW data, which differ from the ground state's."}, "notes": ["The gradients are for atoms at rest. Vzz is the tensor's principal value of largest size. A coupling is the size of eQVzz/h, for the isotope's tabulated quadrupole moment Q (Stone, IAEA, INDC(NDS)-0833, 2021). A site's number counts its element's sites in the structure's order.", "Spin–orbit coupling is left out, which can move the gradients at and beside Pt. In our tests it moved some heavy elements' by next to nothing, and Bi's in Bi₂Se₃ by over half."], "caution": "Some of these results are doubtful; see the notes after them.", "structure": {"cell": {"a": 5.646, "b": 8.858, "c": 4.396}, "sites": [["La", "2a", 0, 0, 0], ["Pt", "4f", 0.25, 0.25, 0.5], ["Pt", "4i", 0, 0.3391, 0], ["Al", "2c", 0.5, 0, 0.5]], "relaxed_in": "r²SCAN", "starting_structure": "a guess, made by putting other elements into another crystal's structure, and relaxing or resizing it with learned potentials"}, "values": {"sites": {"La": {"Vzz_1e21_V_per_m2": 16.0, "asymmetry": 0.15, "isotope": "139La", "quadrupole_coupling_size_MHz": 79.5, "highest_NQR_line_MHz": 17.0}, "Pt1": {"Vzz_1e21_V_per_m2": 23.1, "asymmetry": 0.23, "Vzz_axis": "at 54° to its shortest bond (to Al)"}, "Pt2": {"Vzz_1e21_V_per_m2": -20.2, "asymmetry": 0.09, "Vzz_axis": "along c"}, "Al": {"Vzz_1e21_V_per_m2": 2.72, "asymmetry": 0.66, "isotope": "27Al", "quadrupole_coupling_size_MHz": 9.64, "highest_NQR_line_MHz": 2.7}}}, "ground_state": {"method": "r²SCAN", "program": "dft", "energy_above_hull_meV_per_atom": 0, "magnetic_order": "none"}, "notes_on_the_results": {"notes": ["By Löwdin's projections in the DFT code, Pt1's d orbitals hold 9.02 electrons, and dxy + dx²−y² − (dxz + dyz)/2 − dz² is −0.12, with z along the axis of Vzz; Pt2's d orbitals hold 9.03 electrons, and dxy + dx²−y² − (dxz + dyz)/2 − dz² is +0.13, with z along the axis of Vzz. These counts move charge from anions to cations, so they compare only between sites with like neighbours, and to about 0.03 electron. A positive imbalance makes Vzz more positive, but uneven p orbitals, which aren't counted, often outweigh it.", "The gradient at Pt1 and Pt2 is what is left of large parts that cancel.", "At La and Al, a coarser mesh of k-points may change the gradient by up to a quarter, or by 0.04 × 10²¹ V/m² where it is small.", "We haven't compared a gradient at Pt1 and Pt2 with measurement, so the known error doesn't cover it."]}, "run_times": {"this_property": ["r²SCAN single point with electric field gradients (6 atoms, 3,840 k-points): 2.1 min on 4 vCPUs (Intel Xeon).", "r²SCAN single point with electric field gradients on a coarser k-mesh as a check (6 atoms, 1,728 k-points): 70 s on 4 vCPUs (Intel Xeon).", "r²SCAN single point (6 atoms, 768 k-points): 21 s on 4 vCPUs (AMD EPYC).", "Together these used 15 vCPU-minutes."]}}